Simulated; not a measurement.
{"formula": "HfPtCu", "space_group": "Cmcm", "property": "electric field gradients and quadrupole couplings", "method": {"name": "r²SCAN", "program": "dft", "known_error": "These runs use's own PAW data, which differ from the ground state's."}, "notes": ["The gradients are for atoms at rest. Vzz is the tensor's principal value of largest size. A coupling is the size of eQVzz/h, for the isotope's tabulated quadrupole moment Q (Stone, IAEA, INDC(NDS)-0833, 2021).", "Spin–orbit coupling is left out, which can move the gradients at and beside Hf and Pt. In our tests it moved some heavy elements' by next to nothing, and Bi's in Bi₂Se₃ by over half.", "We haven't compared a gradient at Pt with measurement, so the known error doesn't cover it."], "caution": "Some of these results are doubtful; see the notes after them.", "values": {"sites": {"Hf": {"Vzz_1e21_V_per_m2": 11.6, "asymmetry": 0.0, "isotope": "177Hf", "quadrupole_coupling_size_MHz": 947, "highest_NQR_line_MHz": 203}, "Pt": {"Vzz_1e21_V_per_m2": -9.08, "asymmetry": 0.61, "Vzz_axis": "along a"}, "Cu": {"Vzz_1e21_V_per_m2": 6.42, "asymmetry": 0.14, "isotope": "63Cu", "quadrupole_coupling_size_MHz": 34.2, "highest_NQR_line_MHz": 17.1}}}, "structure": {"cell": {"a": 4.276, "b": 9.009, "c": 5.117}, "sites": [["Hf", "4c", 0, 0.2883, 0.25], ["Pt", "4c", 0, 0.603, 0.25], ["Cu", "4a", 0, 0, 0]], "relaxed_in": "r²SCAN", "starting_structure": "a guess, made by putting other elements into another crystal's structure, and relaxing or resizing it with learned potentials"}, "ground_state": {"method": "r²SCAN", "program": "dft", "energy_above_hull_meV_per_atom": 0, "magnetic_order": "none"}, "notes_on_the_results": {"notes": ["By Löwdin's projections in the DFT code, Pt's d orbitals hold 8.91 electrons, and dxy + dx²−y² − (dxz + dyz)/2 − dz² is 0.00, with z along the axis of Vzz. These counts move charge from anions to cations, so they compare only between sites with like neighbours, and to about 0.03 electron. A positive imbalance makes Vzz more positive, but uneven p orbitals, which aren't counted, often outweigh it.", "The gradient at Pt is what is left of large parts that cancel.", "At Hf and Cu, a coarser mesh of k-points may change the gradient by up to a quarter, or by 0.04 × 10²¹ V/m² where it is small.", "The remaining notes are on the crystal's structure and ground state.", "Learned potentials relaxed some other structures of this formula and put them higher, and DFT didn't calculate them, so one may still be lower."]}, "run_times": {"this_property": ["r²SCAN single point with electric field gradients (6 atoms, 3,840 k-points): 4.3 min on 4 vCPUs (Intel Xeon).", "r²SCAN single point with electric field gradients on a coarser k-mesh as a check (6 atoms, 1,920 k-points): 2.3 min on 4 vCPUs (Intel Xeon).", "r²SCAN single point (6 atoms, 960 k-points): 50 s on 4 vCPUs (AMD EPYC).", "Together these used 30 vCPU-minutes."]}}